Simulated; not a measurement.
{"formula": "WRh8", "space_group": "I4/mmm", "property": "relaxed structure and formation energy", "method": {"name": "r²SCAN", "program": "dft", "known_error": "On alloys and other crystals with few anions or none in our tests, it missed measured formation enthalpies by 0.05 eV per atom and volumes by 1.5% on average. Its competing phases and elements may have used one too. Put on one zero, their energies agreed within 0.13 meV per atom in nine of ten, but about one magnetic run in fifty ended in another state."}, "notes": ["A learned potential took the relaxation's first steps, and DFT finished it. No distortion of lower symmetry was looked for, except any that an order of spins or orbitals brings, so the crystal may be unstable against one.", "The values with spin–orbit coupling rest on a further run, with no atom moved. All the others leave it out.", "The hull is built from a list of measured and predicted phases of these elements, in the same method. Most of those were relaxed by a learned potential and then loosely by DFT, which in a few left the potential's cell as it was.", "In our tests the cohesive energies of 22 transition metals missed by 0.4 eV per atom on average, and a compound carries its elements' errors in proportion.", "The states at the Fermi level are averaged over about 0.1 eV.", "A label such as Rh1 counts that element's sites, in the structure's order.", "The formation energy is relative to bcc W and fcc Rh.", "Our list of phases has no other structure of this formula, so none was compared."], "values": {"formation_energy_eV_per_atom": -0.15, "energy_above_hull_meV_per_atom": 0, "cohesive_energy_eV_per_atom": 5.87, "band_gap_eV": 0.0, "states_at_fermi_level_per_eV_per_atom": 0.96, "unenhanced_sommerfeld_coefficient_mJ_per_K2_per_mol_of_atoms": 2.27, "density_g_per_cm3": 13.36, "volume_Å3_per_atom": 13.9, "magnetic_order": "none", "formation_energy_with_spin_orbit_eV_per_atom": -0.146, "band_gap_with_spin_orbit_eV": 0.0, "states_at_fermi_level_with_spin_orbit_per_eV_per_atom": 0.96, "dimensions_of_bonding": 3, "is_polar": false, "nearest_neighbours_Å": {"Rh–Rh": 2.63, "W–Rh": 2.66}, "neighbours": {"W": "12 Rh (8 at 2.66 and 4 at 2.68 Å) [cuboctahedron]", "Rh1": "10 Rh at 2.63 to 2.77 Å and 2 W at 2.66 Å [cuboctahedron]", "Rh2": "1 W at 2.68 Å and 11 Rh (4 at 2.69, 4 at 2.72 and 3 at 2.73 Å) [cuboctahedron]"}, "shortest_distances_of_other_pairs_Å": {"W–W": 3.81}, "lowest_mixture_of_other_formulas": [{"formula": "WRh5", "space_group": "Cmmm", "share_of_atoms": 0.667, "formation_energy_eV_per_atom": -0.202, "structure_is_from": "Alexandria"}, {"formula": "Rh", "share_of_atoms": 0.333}], "energy_above_that_mixture_meV_per_atom": -15}, "structure": {"cell": {"a": 8.101, "c": 3.814}, "sites": [["W", "2a", 0, 0, 0], ["Rh", "8h", 0.3375, 0.3375, 0], ["Rh", "8i", 0.3313, 0, 0]], "relaxed_in": "r²SCAN", "before_relaxation": {"source": "a calculated one, made by putting other elements into a structure from the Materials Project or the Crystallography Open Database and relaxing it with the learned potential PET-OMat", "space_group": "I4/mmm", "cell": {"a": 8.148, "c": 3.856}, "sites": [["W", "2a", 0, 0, 0], ["Rh", "8h", 0.3368, 0.3368, 0], ["Rh", "8i", 0.3306, 0, 0]]}}, "notes_on_the_results": {"notes": ["The relaxed crystal is itself among the listed phases, one from Alexandria.", "No lower state came from starting with parallel or opposed spins."]}, "run_times": {"relaxation_and_ground_state": ["The learned potential PET-MAD, first guess at the structure, which DFT may not use (9 atoms): 12 s on 4 vCPUs (AMD EPYC).", "r²SCAN single point, 14 runs: from 6 s (9 atoms, 320 k-points, light settings) to 53 s (18 atoms, 160 k-points, spin-polarised, light settings) on 4 vCPUs, summing to 4.2 min.", "r²SCAN single point, 4 runs (spin-polarised, light settings): from 12 s (9 atoms, 320 k-points) to 15 s (18 atoms, 160 k-points) on 16 vCPUs (AMD EPYC), summing to 56 s.", "r²SCAN relaxation (9 atoms, 320 k-points, 5 steps): 12 s on 4 vCPUs (AMD EPYC).", "r²SCAN single point with band energies (9 atoms, 360 k-points, bands at 159 k-points): 19 s on 4 vCPUs (AMD EPYC).", "r²SCAN single point with density of states (9 atoms, 192 k-points, 1,536-point k-mesh for the density of states): 14 s on 4 vCPUs (AMD EPYC).", "r²SCAN+SOC single point with density of states (9 atoms, 192 k-points, 1,536-point k-mesh for the density of states): 20 s on 16 vCPUs (AMD EPYC).", "Together these used 41 vCPU-minutes."]}}